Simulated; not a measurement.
{"material": "amorphous Si₉₂Sr₈ oxide", "nominal_atomic_percent": {"O": 65.75, "Si": 31.51, "Sr": 2.74}, "how_its_cells_were_made": "The learned potential PET-MAD-S 1.6 cooled 6 melts of about 100 atoms (starting temperature 4100 to 4500 K) at 90 to 99 K/ps, with its pressure corrected to DFT's, to 45% of their starting temperature, and then to 300 K in a few ps. VASP, in r²SCAN+rVV10 without spin, then relaxed each glass's atoms and volume at 0 K. Springs kept the hot anions from pairing. So fast a quench leaves more disorder than a real glass has, and the composition may really crystallise or unmix.", "cell": "Number 3 of 6. One cell's values scatter about the glass's.", "atoms_in_the_cell": {"O": 66, "Si": 32, "Sr": 2}, "structure": {"method": "A learned potential's quench, last relaxed in r²SCAN+rVV10 by our DFT code.", "cubic_cell_side_angstrom": 11.467, "positions_angstrom": {"O": [[3.08, 1.14, 5.8], [9.24, 8.48, 1.3], [1.0, 11.46, 9.7], [7.99, 6.02, 4.65], [3.17, 4.34, 1.84], [7.36, 2.14, 1.28], [0.33, 8.28, 1.11], [1.87, 10.39, 2.93], [10.21, 4.59, 4.38], [4.87, 7.62, 9.83], [4.04, 5.84, 8.14], [5.46, 0.46, 0.84], [6.05, 4.51, 7.1], [8.13, 11.27, 2.72], [7.01, 7.74, 2.37], [1.21, 7.65, 10.23], [10.52, 2.92, 8.61], [0.3, 9.23, 8.46], [9.54, 0.76, 0.69], [0.71, 4.72, 2.61], [10.81, 9.53, 3.22], [8.47, 3.91, 6.14], [9.69, 4.6, 1.86], [4.56, 3.28, 8.83], [5.1, 8.45, 4.08], [5.05, 9.98, 10.77], [0.6, 4.26, 7.07], [2.94, 11.29, 7.99], [10.06, 5.98, 6.53], [7.07, 2.03, 7.19], [9.43, 3.97, 10.84], [8.18, 6.12, 0.55], [11.24, 1.94, 6.16], [6.98, 8.26, 11.27], [3.15, 1.44, 10.1], [8.72, 1.6, 9.84], [10.01, 10.7, 9.99], [1.82, 6.12, 0.65], [3.27, 7.25, 5.51], [1.17, 8.53, 4.72], [7.08, 0.61, 4.92], [0.97, 6.02, 5.27], [5.11, 6.04, 2.86], [9.54, 0.08, 5.24], [5.08, 8.08, 7.03], [4.75, 8.19, 1.21], [5.16, 2.86, 11.33], [2.33, 6.68, 3.13], [2.92, 1.67, 1.68], [8.99, 1.91, 3.31], [5.29, 2.38, 5.3], [0.71, 6.74, 7.82], [5.15, 2.75, 2.47], [2.82, 8.23, 8.3], [10.75, 6.16, 11.36], [10.58, 6.84, 2.92], [10.77, 11.38, 7.57], [3.05, 3.07, 4.05], [7.55, 11.0, 10.9], [3.51, 3.78, 6.53], [5.28, 0.17, 6.8], [1.49, 2.08, 8.16], [3.66, 9.91, 5.77], [5.63, 0.91, 9.71], [8.01, 3.88, 8.74], [0.55, 10.98, 5.19]], "Si": [[10.7, 5.21, 3.0], [5.73, 2.05, 1.14], [5.4, 7.56, 2.69], [5.37, 8.41, 11.16], [3.71, 11.31, 6.56], [7.39, 3.62, 7.28], [5.98, 11.3, 10.87], [7.87, 7.67, 1.02], [4.36, 8.44, 5.56], [3.68, 2.6, 5.43], [10.58, 8.31, 2.2], [2.15, 0.86, 8.95], [1.93, 7.13, 4.63], [2.06, 5.46, 2.1], [8.47, 0.55, 4.15], [4.52, 4.39, 7.64], [8.54, 1.17, 1.89], [0.8, 9.92, 3.96], [9.19, 3.1, 9.51], [10.93, 0.35, 6.01], [8.99, 0.27, 10.69], [11.24, 10.67, 8.93], [4.25, 7.45, 8.31], [0.64, 7.04, 0.1], [0.2, 2.79, 7.48], [6.2, 1.27, 6.08], [9.53, 5.22, 0.36], [4.62, 2.17, 9.97], [9.11, 5.24, 5.42], [3.46, 2.9, 2.48], [1.27, 7.96, 8.66], [0.19, 5.76, 6.66]], "Sr": [[6.95, 4.69, 3.07], [2.8, 10.98, 1.0]]}}, "density": {"method": "The volume that VASP's r²SCAN+rVV10 gave after the learned potential's quench.", "known_error": "It was 4% from the measured density (root mean square) in 45 oxide glasses and dense films.", "g_per_cm3": 2.35}, "thermal_conductivity": {"method": "Calculated by the harmonic theory of Allen and Feldman, in r²SCAN+rVV10 without spin, by our plane-wave PAW DFT code. That relaxed the cell's atoms again at its volume, to 0.003 eV/Å, and found its force constants by perturbation theory, at 500 eV and Γ. They were interpolated to 4×4×4 wavevectors, with the long-ranged forces of the Born charges. A mode's diffusivity sums its couplings to the others by the heat flux, and we gave that sum's delta function a Gaussian's standard deviation of 1.5 meV, which is four spacings of the lower half of the modes. The modes have Bose–Einstein statistics, and the structure is frozen at every temperature. Anharmonicity, the long free paths of sound waves, any electrons' heat and a film's interfaces are left out.", "known_error": "It usually reads low, and it failed its check on films. For about 55 bulk oxide glasses at room temperature, it gave a median 0.8 of the measured value, and 0.65 to 1.1 for eight in ten. About a quarter of those were measured as diffusivities, which we multiplied by our own heat capacities. For 19 oxide and nitride films the median was 0.8 too, but that range was 0.5 to 1.6, and it predicted the changes between one laboratory's films no better than assuming none. In–Zn and In–Ga–Zn oxides read 0.45 to 0.75, and no oxide of Hf or Zr could be checked. Other temperatures are nearly unchecked, and the cold values can be much lower still, as Si₃N₄'s was at 100 K.", "at_300_k_w_per_m_k": 0.903, "along_x_y_and_z_at_300_k_w_per_m_k": [0.834, 0.873, 1.0], "by_temperature_w_per_m_k": {"100 K": 0.451, "150 K": 0.625, "200 K": 0.748, "250 K": 0.836, "300 K": 0.903, "400 K": 0.994, "500 K": 1.05, "600 K": 1.09}}, "dielectric_response": {"method": "Perturbation theory in r²SCAN+rVV10 by our DFT code, on a shifted 2×2×2 mesh, with the ions' part from the harmonic modes at Γ. One soft mode can dominate that part in a cell.", "known_error": "These weren't themselves checked against measurements. In 356 oxide cells both constants were a median 2% above those of a method in VASP, whose static constant erred by about 25% against measured oxides. That one was 1.6 to 1.8 times too high for five of nine films with much La or Zr, and only 0.4 to 0.6 of the four highest measured constants, those of Nb₂O₅, SrTa₂O₆, LaLuO₃ and a bismuth borate.", "electronic_dielectric_constant": 2.19, "static_dielectric_constant": 4.76, "mean_born_charges_e": {"O": -1.61, "Si": 3.18, "Sr": 2.38}}, "run_times": ["r²SCAN+rVV10 relaxation, perturbation theory with a field and Allen–Feldman sums in our DFT code (100 atoms): 410 s on 16 vCPUs (AMD EPYC)."]}